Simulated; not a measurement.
{"formula": "ZrGeF6", "space_group": "Cmme", "property": "relaxed structure and formation energy", "method": {"name": "r²SCAN+rVV10", "program": "dft", "known_error": "On layered crystals in our tests, it missed measured formation enthalpies by 0.08 eV per atom and volumes by 1.9% on average; but in 131 F-rich crystals, r²SCAN+rVV10, mostly without a U, made every volume smaller than the measured one, by 6% on average. Its competing phases and elements may have used any of our builds. Put on one zero, their energies agreed within 0.13 meV per atom in nine of ten, but about one magnetic run in fifty ended in another state."}, "notes": ["A learned potential took the relaxation's first steps, and DFT finished it. No distortion of lower symmetry was looked for, except any that an order of spins or orbitals brings, so the crystal may be unstable against one.", "The hull is built from a list of measured and predicted phases of these elements, in the same method. Most of those were relaxed by a learned potential and then loosely by DFT, which in a few left the potential's cell as it was.", "In our tests the cohesive energies of 22 transition metals missed by 0.4 eV per atom on average, and a compound carries its elements' errors in proportion.", "A label such as F1 counts that element's sites, in the structure's order.", "The gap of a halide in r²SCAN+rVV10 is typically 25 to 35% too narrow, by our tests."], "values": {"formation_energy_eV_per_atom": -3.346, "energy_above_hull_meV_per_atom": 43, "cohesive_energy_eV_per_atom": 5.27, "band_gap_eV": 4.85, "gap_is_direct": true, "least_direct_gap_eV": 4.85, "density_g_per_cm3": 4.36, "volume_Å3_per_atom": 13.22, "magnetic_order": "none", "dimensions_of_bonding": 2, "is_polar": false, "nearest_neighbours_Å": {"Ge–F": 2.05, "Zr–F": 2.07}, "neighbours": {"Zr": "8 F (4 at 2.07 and 4 at 2.16 Å)", "Ge": "4 F at 2.05 Å [GeF₄, all to one side, with angles of 76, 77 and 123°]", "F1": "2 Zr at 2.16 Å (114° apart)", "F2": "1 Ge at 2.05 Å and 1 Zr at 2.07 Å (Ge–F–Zr 156°)"}, "shortest_distances_of_other_pairs_Å": {"Zr–Zr": 3.62, "Ge–Ge": 3.68}, "lowest_mixture_of_other_formulas": [{"formula": "ZrF4", "space_group": "P2_1/c", "share_of_atoms": 0.625, "formation_energy_eV_per_atom": -4.088, "structure_is_from": "the Materials Project"}, {"formula": "Ge3F8", "space_group": "P2_1/c", "share_of_atoms": 0.344, "formation_energy_eV_per_atom": -2.425, "structure_is_from": "the Materials Project"}, {"formula": "Ge", "share_of_atoms": 0.031}], "energy_above_that_mixture_meV_per_atom": 43}, "structure": {"cell": {"a": 7.236, "b": 11.092, "c": 5.272}, "sites": [["Zr", "4a", 0.25, 0, 0], ["Ge", "4g", 0, 0.25, 0.4365], ["F", "8m", 0, 0.0664, 0.8252], ["F", "16o", 0.1766, 0.1358, 0.2495]], "relaxed_in": "r²SCAN+rVV10", "before_relaxation": {"source": "a guess, made by putting other elements into another crystal's structure, and relaxing or resizing it with learned potentials", "space_group": "Cmme", "cell": {"a": 7.227, "b": 11.196, "c": 5.428}, "sites": [["Zr", "4a", 0.25, 0, 0], ["Ge", "4g", 0, 0.25, 0.4182], ["F", "8m", 0, 0.0654, 0.8299], ["F", "16o", 0.1769, 0.1358, 0.2419]]}}, "notes_on_the_results": {"notes": ["Through its 8 F, Zr shares edges with 2 Zr, and corners with 4 Ge. Through its 4 F, Ge shares corners with 4 Zr.", "The strongest bonds, judged by their lengths, form layers, and the shortest contact between those is F–F at 2.85 Å.", "The formation energy is relative to ω-Zr (lower in r²SCAN+rVV10 than its usual form), diamond Ge and F₂ molecules.", "Another structure of this formula, one built by analogy with a form of ZrSnF₆, in space group P2/c, lies 25 meV per atom below the crystal. That structure has a formation energy of −3.370 eV per atom and 13.0 Å³ per atom, and is listed with 16 atoms in its primitive cell. On its own mesh of k-points, that structure's gap is 4.8 eV in r²SCAN+rVV10.", "The relaxed crystal is itself among the listed phases, one built by analogy with a form of PbZrF₆.", "No moments survive from a start with parallel spins.", "The band gap is direct, at the zone-boundary point k = (0, 1, 0). Here k is in the reciprocal axes of the conventional cell."]}, "run_times": {"relaxation_and_ground_state": ["The learned potential PET-MAD, first guess at the structure, which DFT may not use (16 atoms): 9 s on 4 vCPUs (Intel Xeon).", "r²SCAN+rVV10 single point (16 atoms, 48 k-points, spin-polarised): 12 s on 4 vCPUs (AMD EPYC).", "r²SCAN+rVV10 relaxation, 2 runs (16 atoms): 5 s (192 k-points, 2 steps) and 17 s (48 k-points, 9 steps) on 16 vCPUs (AMD EPYC).", "r²SCAN+rVV10 single point with band energies (16 atoms, 48 k-points, bands at 70 k-points): 7 s on 16 vCPUs (AMD EPYC).", "r²SCAN+rVV10 single point with band energies (16 atoms, 48 k-points, bands at 18 k-points): 13 s on 4 vCPUs (AMD EPYC).", "Together these used 10 vCPU-minutes."]}}